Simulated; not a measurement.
{"formula": "GaTe", "space_group": "R-3m", "property": "relaxed structure and formation energy", "method": {"name": "r²SCAN+rVV10", "program": "dft", "known_error": "On layered crystals in our tests, it missed measured formation enthalpies by 0.08 eV per atom and volumes by 1.9% on average. Its competing phases and elements may have used any of our builds. Put on one zero, their energies agreed within 0.13 meV per atom in nine of ten, but about one magnetic run in fifty ended in another state."}, "notes": ["A learned potential took the relaxation's first steps, and DFT finished it. No distortion of lower symmetry was looked for, except any that an order of spins or orbitals brings, so the crystal may be unstable against one.", "The values with spin–orbit coupling rest on a further run, with no atom moved. All the others leave it out.", "The hull is built from a list of measured and predicted phases of these elements, in the same method. Most of those were relaxed by a learned potential and then loosely by DFT, which in a few left the potential's cell as it was.", "The formation energy is relative to α-Ga and trigonal Te."], "caution": "Some of these results are doubtful; see the notes after them.", "values": {"formation_energy_eV_per_atom": -0.41, "energy_above_hull_meV_per_atom": 6, "cohesive_energy_eV_per_atom": 3.18, "band_gap_eV": 0.4, "gap_is_direct": false, "least_direct_gap_eV": 0.91, "density_g_per_cm3": 5.39, "volume_Å3_per_atom": 30.4, "magnetic_order": "none", "formation_energy_with_spin_orbit_eV_per_atom": -0.403, "band_gap_with_spin_orbit_eV": 0.32, "least_direct_gap_with_spin_orbit_eV": 0.83, "dimensions_of_bonding": 2, "is_polar": false, "nearest_neighbours_Å": {"Ga–Ga": 2.42, "Ga–Te": 2.67}, "neighbours": {"Ga": "1 Ga at 2.42 Å and 3 Te at 2.67 Å [GaTe₃, with angles of 100°]", "Te": "3 Ga at 2.67 Å"}, "lowest_mixture_of_other_formulas": [{"formula": "Ga7Te10", "space_group": "R32", "share_of_atoms": 0.85, "formation_energy_eV_per_atom": -0.388, "structure_is_from": "the Materials Project"}, {"formula": "Ga", "share_of_atoms": 0.15}], "energy_above_that_mixture_meV_per_atom": -81}, "measured": ["Measured on GaTe (layered, C2/m): band gap 1.8 eV (0 K).", "Measured on GaTe (phase not stated): band gap 1.8 eV (single crystal, 77 K, from n = 1, 2 exciton lines, exciton absorption series).", "Measured on GaTe (C2/m): band gap 1.64 eV (single crystal, 295 K, optical absorption).", "Measured on GaTe (monoclinic, C2/m): density 5.44 g/cm³.", "Measured on GaTe (C2/m): formation enthalpy -78.8 kJ/mol (298 K, calorimetry).", "Measured on GaTe (C2/m): formation enthalpy -78 kJ/mol (298 K, calorimetry).", "Measured on GaTe (P63/mmc): smallest direct gap 1.45 eV (film, optical transmission).", "Measured on GaTe (C2/m): volume 29.94 Å³/atom (diffraction)."], "structure": {"cell": {"a": 4.083, "c": 25.264}, "sites": [["Ga", "6c", 0, 0, 0.0478], ["Te", "6c", 0, 0, 0.2361]], "relaxed_in": "r²SCAN+rVV10", "before_relaxation": {"source": "a guess, made by putting other elements into another crystal's structure, and relaxing or resizing it with learned potentials", "space_group": "R-3m", "cell": {"a": 4.092, "c": 26.493}, "sites": [["Ga", "6c", 0, 0, 0.0457], ["Te", "6c", 0, 0, 0.2399]]}}, "notes_on_the_results": {"notes": ["With a gap as narrow as this crystal's, r²SCAN+rVV10 can put the wrong valley lowest, as it does in Ge.", "Through its 3 Te, Ga shares corners with 6 Ga (Ga–Te–Ga 100°).", "The strongest bonds, judged by their lengths, form layers, and the shortest contact between those is Te–Te at 4.23 Å.", "The crystal lies 6 meV per atom above another structure of this formula, a measured one (COD 2107252) in space group C2/m. That structure has a formation energy of −0.416 eV per atom and 30.4 Å³ per atom, and is listed with 12 atoms in its primitive cell. On its own mesh of k-points, that structure's gap is 1.3 eV in r²SCAN+rVV10.", "The relaxed crystal is itself among the listed phases, one built by analogy with a form of GaS.", "No moments survive from a start with parallel spins.", "The band gap is indirect, from the zone-boundary point k = (0, 0, 1.5) to the zone-boundary point k = (0.5, 0, 0.5). The least direct gap lies at the zone-boundary point k = (0, 0, 1.5). Here k is in the reciprocal axes of the conventional cell.", "In r²SCAN+rVV10, a gap as narrow as this crystal's is often half the real one, or less."]}, "run_times": {"relaxation_and_ground_state": ["The learned potential PET-MAD, first guess at the structure, which DFT may not use (4 atoms): 12 s on 4 vCPUs (Intel Xeon).", "r²SCAN+rVV10 single point, 2 runs (4 atoms, 100 k-points): 4 s and 7 s (spin-polarised) on 4 vCPUs (AMD EPYC).", "r²SCAN+rVV10 relaxation, 2 runs (4 atoms): 9 s (100 k-points, 7 steps) and 12 s (392 k-points, 5 steps) on 4 vCPUs (AMD EPYC).", "r²SCAN+rVV10 single point with band energies, 2 runs (4 atoms, 242 k-points): 6 s (bands at 34 k-points) and 15 s (bands at 150 k-points) on 4 vCPUs (AMD EPYC).", "r²SCAN+rVV10+SOC single point with band energies (4 atoms, 100 k-points, bands at 9 k-points): 9 s on 4 vCPUs (AMD EPYC).", "Together these used 4.9 vCPU-minutes."]}}